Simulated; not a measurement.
{"formula": "GaCr5S8", "space_group": "Cm", "property": "electric field gradients and quadrupole couplings", "method": {"name": "r²SCAN", "program": "dft", "known_error": "In our tests on 74 crystals, none a known magnet or with a U, 83 quadrupole couplings lay typically 10% from the measured ones, but small ones can be far off, and in four salts with nearly degenerate d orbitals Fe's Mössbauer splittings were mostly 1.6 to 3 times too large."}, "notes": ["The gradients are for atoms at rest. Vzz is the tensor's principal value of largest size. A coupling is the size of eQVzz/h, for the isotope's tabulated quadrupole moment Q (Stone, IAEA, INDC(NDS)-0833, 2021). A site's number counts its element's sites in the structure's order.", "The gradients are those of the magnetic state, whose order, uneven filling of the orbitals or slight distortion can give a site a gradient or an asymmetry that the structure's symmetry forbids. Where it makes a site's atoms differ, the largest is given. An NQR line leaves out the hyperfine field of that order, which would split it.", "The remaining notes are on the crystal's structure and ground state.", "r²SCAN can choose the wrong magnetic order, or give one to a crystal that really has none."], "caution": "Some of these results are doubtful; see the notes after them.", "structure": {"cell": {"a": 17.942, "b": 3.461, "c": 8.553, "beta": 105.23}, "sites": [["Ga", "2a", 0, 0, 0], ["Cr", "2a", 0.1194, 0, 0.4373], ["Cr", "2a", 0.1629, 0, 0.793], ["Cr", "2a", 0.455, 0, 0.4566], ["Cr", "2a", 0.7523, 0, 0.12], ["Cr", "2a", 0.8043, 0, 0.4829], ["S", "2a", 0.0339, 0, 0.6059], ["S", "2a", 0.2219, 0, 0.3024], ["S", "2a", 0.2874, 0, 0.9673], ["S", "2a", 0.3752, 0, 0.6387], ["S", "2a", 0.5442, 0, 0.2832], ["S", "2a", 0.6254, 0, 0.947], ["S", "2a", 0.6985, 0, 0.6174], ["S", "2a", 0.8823, 0, 0.2986]], "relaxed_in": "r²SCAN", "starting_structure": "a guess, made by putting other elements into another crystal's structure, and relaxing or resizing it with learned potentials"}, "values": {"sites": {"Ga": {"Vzz_1e21_V_per_m2": 1.0, "asymmetry": 0.38, "Vzz_axis": "along a", "isotope": "69Ga", "quadrupole_coupling_size_MHz": 4.15, "highest_NQR_line_MHz": 2.12}, "Cr1": {"Vzz_1e21_V_per_m2": -1.79, "asymmetry": 0.09, "isotope": "53Cr", "quadrupole_coupling_size_MHz": 6.48, "highest_NQR_line_MHz": 3.25}, "Cr2": {"Vzz_1e21_V_per_m2": -2.33, "asymmetry": 0.07, "isotope": "53Cr", "quadrupole_coupling_size_MHz": 8.44, "highest_NQR_line_MHz": 4.22}, "Cr3": {"Vzz_1e21_V_per_m2": -1.1, "asymmetry": 0.59, "isotope": "53Cr", "quadrupole_coupling_size_MHz": 4.0, "highest_NQR_line_MHz": 2.11}, "Cr4": {"Vzz_1e21_V_per_m2": 0.113, "asymmetry": 0.54, "isotope": "53Cr", "quadrupole_coupling_size_MHz": 0.409, "highest_NQR_line_MHz": 0.214}, "Cr5": {"Vzz_1e21_V_per_m2": -0.46, "asymmetry": 0.89, "isotope": "53Cr", "quadrupole_coupling_size_MHz": 1.67, "highest_NQR_line_MHz": 0.941}, "S1": {"Vzz_1e21_V_per_m2": 2.87, "asymmetry": 0.31, "isotope": "33S", "quadrupole_coupling_size_MHz": 4.81, "highest_NQR_line_MHz": 2.44}, "S2": {"Vzz_1e21_V_per_m2": -2.04, "asymmetry": 0.17, "isotope": "33S", "quadrupole_coupling_size_MHz": 3.43, "highest_NQR_line_MHz": 1.72}, "S3": {"Vzz_1e21_V_per_m2": -2.98, "asymmetry": 0.31, "isotope": "33S", "quadrupole_coupling_size_MHz": 4.99, "highest_NQR_line_MHz": 2.54}, "S4": {"Vzz_1e21_V_per_m2": -2.56, "asymmetry": 0.99, "isotope": "33S", "quadrupole_coupling_size_MHz": 4.3, "highest_NQR_line_MHz": 2.48}, "S5": {"Vzz_1e21_V_per_m2": -2.49, "asymmetry": 0.64, "isotope": "33S", "quadrupole_coupling_size_MHz": 4.18, "highest_NQR_line_MHz": 2.23}, "S6": {"Vzz_1e21_V_per_m2": -1.91, "asymmetry": 0.57, "isotope": "33S", "quadrupole_coupling_size_MHz": 3.2, "highest_NQR_line_MHz": 1.68}, "S7": {"Vzz_1e21_V_per_m2": -2.61, "asymmetry": 0.38, "isotope": "33S", "quadrupole_coupling_size_MHz": 4.37, "highest_NQR_line_MHz": 2.24}, "S8": {"Vzz_1e21_V_per_m2": 2.63, "asymmetry": 0.17, "isotope": "33S", "quadrupole_coupling_size_MHz": 4.41, "highest_NQR_line_MHz": 2.21}}}, "ground_state": {"method": "r²SCAN", "program": "dft", "energy_above_hull_meV_per_atom": 65, "magnetic_order": "ferrimagnetic"}, "notes_on_the_results": {"notes": ["By Löwdin's projections, Ga's p orbital along the axis of Vzz holds 0.29 electrons, and the two across it 0.32 each on average. These counts move charge from anions to cations, so they compare only between sites with like neighbours, and to about 0.03 electron. In our tests an imbalance of under 0.2 electron followed the gradient poorly.", "Where the asymmetry is near 1, Vzz's sign and axis say little.", "The remaining notes are on the crystal's structure and ground state.", "The crystal's relaxation moved far from the starting structure.", "The crystal's relaxation began in space group C2/m with 14 atoms in the primitive cell, and didn't keep that symmetry.", "The crystal lies 65 meV per atom above another structure of this formula, one built by analogy with a form of CuGaCr₄S₈, in space group F-43m.", "Without a U, the gap in r²SCAN of a compound with moments on an open d shell can be several times too narrow."]}, "run_times": {"this_property": ["r²SCAN single point with electric field gradients (14 atoms, 192 k-points, spin-polarised): 47 s on 16 vCPUs (AMD EPYC).", "r²SCAN single point (14 atoms, 192 k-points, spin-polarised): 52 s on 16 vCPUs (AMD EPYC).", "Together these used 26 vCPU-minutes."]}}